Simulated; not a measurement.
{"formula": "NiNb2O6", "space_group": "P4_2/mnm", "property": "refractive index and optical absorption", "method": {"name": "r²SCAN+U by independent particles, moved to HSE06's gap, without excitons, local fields, phonons or spin–orbit coupling", "program": "dft", "known_error": "We have no test on magnets, and in our tests on 54 other crystals with direct gaps over 1.2 eV, it missed the refractive index measured below the gap by 3% on average."}, "notes": ["In a magnet one shift for all transitions is crude, and those within an ion's own shell, which colour many such crystals, are missing.", "The onsets share the error of HSE06's gap. In our tests on 44 magnetic insulators of 3d metals, HSE06 missed the measured gap, mostly an edge of absorption, by 0.7 eV on average, and was usually too wide.", "The remaining notes are on the crystal's structure and ground state.", "In our tests on oxides of divalent Mn or Ni, the gap in r²SCAN with a U was mostly too narrow, by up to 1.8 eV.", "r²SCAN+U can choose the wrong magnetic order, or give one to a crystal that really has none."], "caution": "Some of these results are doubtful; see the notes after them.", "values": {"refractive_index_at_long_wavelengths": 2.35, "electronic_permittivity": 5.52, "refractive_index_at_589_nm": 2.45, "refractive_index_at_589_nm_by_polarisation": {"across c": 2.42, "along c": 2.51}, "birefringence_at_long_wavelengths": 0.09, "birefringence_at_589_nm": 0.088, "abbe_number": 17, "onset_of_direct_absorption_at_1_per_μm_eV": 3.8, "onset_above_band_gap_eV": 0.21, "onset_of_direct_absorption_at_10_per_μm_eV": 4.2, "direct_absorption_at_589_nm_per_μm": 0, "efficiency_of_an_ideal_solar_cell_0.5_μm_thick_by_direct_absorption_percent": 0.3}, "structure": {"cell": {"a": 4.733, "c": 9.098}, "sites": [["Ni", "2a", 0, 0, 0], ["Nb", "4e", 0, 0, 0.3315], ["O", "4f", 0.3097, 0.3097, 0], ["O", "8j", 0.2976, 0.2976, 0.3262]], "relaxed_in": "r²SCAN+U (U = 2.4 eV on Ni)", "starting_structure": "a calculated one from the Materials Project"}, "ground_state": {"method": "r²SCAN+U", "program": "dft", "energy_above_hull_meV_per_atom": 30, "magnetic_order": "antiferromagnetic"}, "notes_on_the_results": {"notes": ["Every transition is moved up by 0.95 eV, which makes the least direct gap 3.64 eV, as in HSE06. The band gap in HSE06 is 3.59 eV, and without phonons nothing is absorbed between the two.", "The transition across r²SCAN+U's least direct gap is forbidden or nearly so: its Kane energy 2|p|²/m is under 0.01 eV. The first transition at that point whose mean Kane energy is 1 eV or more lies 1.09 eV higher.", "Some polarisation reaches 1 per μm at 3.79 eV, and at 3.88 eV all of them do, a spread of 0.10 eV. By axis, it is first reached at 3.79 eV across c and 3.88 eV along c.", "Up to 11 eV, the mean ε₂, smoothed, has a peak of 9.2 at 5.3 eV.", "The order of its spins splits polarisations that the given structure makes alike, so the spread of the onsets is unsure, and the birefringence may owe something to that order.", "The remaining notes are on the crystal's structure and ground state.", "The crystal lies 30 meV per atom above another structure of this formula, a measured one (COD 2002316) in space group Pbcn."]}, "run_times": {"this_property": ["HSE06 single point with band energies (36 atoms, 45 k-points, bands at 4 k-points, spin-polarised): 98 s on 32 vCPUs (AMD EPYC).", "r²SCAN+U single point with independent-particle optics, 2 runs (36 atoms, 96 k-points, spin-polarised): 3.0 min (1 k-point for the optics, 113 empty bands) and 34 min (154 empty bands) on 16 vCPUs (AMD EPYC).", "Together these used 11 vCPU-hours."]}}